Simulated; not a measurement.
{"series": "A free film of non-polar orthorhombic (Pbcn) Hf0.5Zr0.5O2 with (111) faces, 5 layers of cations thick, at its crystal's own lattice, with both faces ended alike", "what_changes": "the ending", "about": "These values are gathered from the members' own records, and the series may have further members that aren't given here. A pair of members is compared in the methods that have both. The methods disagree on it if two put it in opposite orders, each by more than any stated margin, and it's otherwise too close to tell if one is within that margin. Signs are counted likewise. A percentage is null where the mean size is within the margin. Agreement between methods doesn't show that they're right.", "quantities": [{"quantity": "the film's gap, in eV", "methods_and_checks": [{"for": ["bare"], "about": "Single points, in VASP unless another code is named, on r²SCAN+rVV10 structures that the learned potential PET-MAD searched, at 0 K with static nuclei. One-shot HSE06 is HSE06's energy and levels on r²SCAN+rVV10's orbitals, without self-consistency. The crystals' ionisation energies in HSE06, one-shot or self-consistent, against 9 from photoemission on oxides and GaN: 7% off on average (our mark is 10%), and 3 are too large in size; the changes between them are 71% off (mark 50%), and 24 of 27 go the right way. This missed our marks. A search with twice the effort, from another seed, found a lower form, by over 0.02 J/m², in 0 of 40 bare films that keep their phase. The largest gain was 0.00 J/m², or 0% of their mean surface energy. The records give the forms so found, but a film with no such start may have missed as much. One-shot gaps are wider than self-consistent ones by 10% in TiO2, 32% in CeO2, and within 5% of them in our other compounds that had both."}, {"for": ["2 × (H2O taken up) on each face", "4 × (H2O taken up) on each face", "1 × (HF taken up) on each face", "2 × (O replaced by NH) on each face"], "about": "Single points, in VASP unless another code is named, on r²SCAN+rVV10 structures that the learned potential PET-MAD searched, at 0 K with static nuclei. One-shot HSE06 is HSE06's energy and levels on r²SCAN+rVV10's orbitals, without self-consistency. The crystals' ionisation energies in HSE06, one-shot or self-consistent, against 9 from photoemission on oxides and GaN: 7% off on average (our mark is 10%), and 3 are too large in size; the changes between them are 71% off (mark 50%), and 24 of 27 go the right way. This missed our marks. A search with twice the effort, from another seed, found a lower form, by over 0.02 J/m², in 3 of 34 films with an ending or moved ions that keep their phase. The largest gain was 0.09 J/m², or 8% of their mean surface energy. The records give the forms so found, but a film with no such start may have missed as much. With hydrogen on the faces, the levels depend on which of several nearly tied arrangements is lowest. In 33 of our first 94 watered films with several forms, those within 0.1 eV of each other differed by over 0.5 eV in the vacuum's step, and by up to 1.9 eV, or 30% of an ionisation energy. One-shot gaps are wider than self-consistent ones by 10% in TiO2, 32% in CeO2, and within 5% of them in our other compounds that had both."}, {"for": ["2 × (O replaced by 2 F) on each face"], "about": "Single points, in VASP unless another code is named, on r²SCAN+rVV10 structures that the learned potential PET-MAD searched, at 0 K with static nuclei. One-shot HSE06 is HSE06's energy and levels on r²SCAN+rVV10's orbitals, without self-consistency. The crystals' ionisation energies in HSE06, one-shot or self-consistent, against 9 from photoemission on oxides and GaN: 7% off on average (our mark is 10%), and 3 are too large in size; the changes between them are 71% off (mark 50%), and 24 of 27 go the right way. This missed our marks. A search with twice the effort, from another seed, found a lower form, by over 0.02 J/m², in 3 of 34 films with an ending or moved ions that keep their phase. The largest gain was 0.09 J/m², or 8% of their mean surface energy. The records give the forms so found, but a film with no such start may have missed as much. One-shot gaps are wider than self-consistent ones by 10% in TiO2, 32% in CeO2, and within 5% of them in our other compounds that had both."}], "members": [{"member": "bare", "note": "A film that we count as having left this phase is 0.29 J/m² lower in r²SCAN+rVV10. Any faces with which it leaves its phase are passed over, so its faces needn't be those that it has at other thicknesses.", "r²SCAN+rVV10": 4.25, "one-shot HSE06": 5.46}, {"member": "2 × (H2O taken up) on each face", "note": "A film that we count as having left this phase is 0.22 J/m² lower in r²SCAN+rVV10. Any faces with which it leaves its phase are passed over, so its faces needn't be those that it has at other thicknesses. The bare film that its change counts from is only metastable, 0.29 J/m² over one that has left the phase, in r²SCAN+rVV10.", "r²SCAN+rVV10": 4.96, "one-shot HSE06": 6.18}, {"member": "4 × (H2O taken up) on each face", "note": "A film that we count as having left this phase is 0.14 J/m² lower in r²SCAN+rVV10. Any faces with which it leaves its phase are passed over, so its faces needn't be those that it has at other thicknesses. The bare film that its change counts from is only metastable, 0.29 J/m² over one that has left the phase, in r²SCAN+rVV10. Some of its molecules are on no cation, and its levels depend on how those are turned, so they aren't compared."}, {"member": "1 × (HF taken up) on each face", "note": "A film that we count as having left this phase is 0.22 J/m² lower in r²SCAN+rVV10. Any faces with which it leaves its phase are passed over, so its faces needn't be those that it has at other thicknesses. The bare film that its change counts from is only metastable, 0.29 J/m² over one that has left the phase, in r²SCAN+rVV10.", "r²SCAN+rVV10": 4.81, "one-shot HSE06": 6.03}, {"member": "2 × (O replaced by 2 F) on each face", "note": "The bare film that its change counts from is only metastable, 0.29 J/m² over one that has left the phase, in r²SCAN+rVV10.", "r²SCAN+rVV10": 5.06, "one-shot HSE06": 6.28}, {"member": "2 × (O replaced by NH) on each face", "note": "A film that we count as having left this phase is 0.37 J/m² lower in r²SCAN+rVV10. Any faces with which it leaves its phase are passed over, so its faces needn't be those that it has at other thicknesses. The bare film that its change counts from is only metastable, 0.29 J/m² over one that has left the phase, in r²SCAN+rVV10.", "r²SCAN+rVV10": 3.95, "one-shot HSE06": 4.99}], "agreement": {"margin": 0.05, "one-shot HSE06 against r²SCAN+rVV10": {"on_each_member's_sign": {"agree": 5, "disagree": 0}, "on_each_pair's_order": {"agree": 10, "disagree": 0}, "mean_difference": 1.18, "mean_absolute_difference_as_percent_of_the_mean_size": 25.7, "mean_absolute_difference_in_changes_between_members_as_percent_of_their_mean_size": 12.6}}}, {"quantity": "the crystal's ionisation energy through the film's faces, as their mean, in eV", "methods_and_checks": [{"for": ["bare"], "about": "Single points, in VASP unless another code is named, on r²SCAN+rVV10 structures that the learned potential PET-MAD searched, at 0 K with static nuclei. One-shot HSE06 is HSE06's energy and levels on r²SCAN+rVV10's orbitals, without self-consistency. The crystals' ionisation energies in HSE06, one-shot or self-consistent, against 9 from photoemission on oxides and GaN: 7% off on average (our mark is 10%), and 3 are too large in size; the changes between them are 71% off (mark 50%), and 24 of 27 go the right way. This missed our marks. A search with twice the effort, from another seed, found a lower form, by over 0.02 J/m², in 0 of 40 bare films that keep their phase. The largest gain was 0.00 J/m², or 0% of their mean surface energy. The records give the forms so found, but a film with no such start may have missed as much. One-shot gaps are wider than self-consistent ones by 10% in TiO2, 32% in CeO2, and within 5% of them in our other compounds that had both."}, {"for": ["2 × (H2O taken up) on each face", "4 × (H2O taken up) on each face", "1 × (HF taken up) on each face", "2 × (O replaced by NH) on each face"], "about": "Single points, in VASP unless another code is named, on r²SCAN+rVV10 structures that the learned potential PET-MAD searched, at 0 K with static nuclei. One-shot HSE06 is HSE06's energy and levels on r²SCAN+rVV10's orbitals, without self-consistency. The crystals' ionisation energies in HSE06, one-shot or self-consistent, against 9 from photoemission on oxides and GaN: 7% off on average (our mark is 10%), and 3 are too large in size; the changes between them are 71% off (mark 50%), and 24 of 27 go the right way. This missed our marks. A search with twice the effort, from another seed, found a lower form, by over 0.02 J/m², in 3 of 34 films with an ending or moved ions that keep their phase. The largest gain was 0.09 J/m², or 8% of their mean surface energy. The records give the forms so found, but a film with no such start may have missed as much. With hydrogen on the faces, the levels depend on which of several nearly tied arrangements is lowest. In 33 of our first 94 watered films with several forms, those within 0.1 eV of each other differed by over 0.5 eV in the vacuum's step, and by up to 1.9 eV, or 30% of an ionisation energy. One-shot gaps are wider than self-consistent ones by 10% in TiO2, 32% in CeO2, and within 5% of them in our other compounds that had both."}, {"for": ["2 × (O replaced by 2 F) on each face"], "about": "Single points, in VASP unless another code is named, on r²SCAN+rVV10 structures that the learned potential PET-MAD searched, at 0 K with static nuclei. One-shot HSE06 is HSE06's energy and levels on r²SCAN+rVV10's orbitals, without self-consistency. The crystals' ionisation energies in HSE06, one-shot or self-consistent, against 9 from photoemission on oxides and GaN: 7% off on average (our mark is 10%), and 3 are too large in size; the changes between them are 71% off (mark 50%), and 24 of 27 go the right way. This missed our marks. A search with twice the effort, from another seed, found a lower form, by over 0.02 J/m², in 3 of 34 films with an ending or moved ions that keep their phase. The largest gain was 0.09 J/m², or 8% of their mean surface energy. The records give the forms so found, but a film with no such start may have missed as much. One-shot gaps are wider than self-consistent ones by 10% in TiO2, 32% in CeO2, and within 5% of them in our other compounds that had both."}], "members": [{"member": "bare", "note": "A film that we count as having left this phase is 0.29 J/m² lower in r²SCAN+rVV10. Any faces with which it leaves its phase are passed over, so its faces needn't be those that it has at other thicknesses.", "r²SCAN+rVV10": 7.73, "one-shot HSE06": 8.48}, {"member": "2 × (H2O taken up) on each face", "note": "A film that we count as having left this phase is 0.22 J/m² lower in r²SCAN+rVV10. Any faces with which it leaves its phase are passed over, so its faces needn't be those that it has at other thicknesses. The bare film that its change counts from is only metastable, 0.29 J/m² over one that has left the phase, in r²SCAN+rVV10.", "r²SCAN+rVV10": 7.72, "one-shot HSE06": 8.48}, {"member": "4 × (H2O taken up) on each face", "note": "A film that we count as having left this phase is 0.14 J/m² lower in r²SCAN+rVV10. Any faces with which it leaves its phase are passed over, so its faces needn't be those that it has at other thicknesses. The bare film that its change counts from is only metastable, 0.29 J/m² over one that has left the phase, in r²SCAN+rVV10. Some of its molecules are on no cation, and its levels depend on how those are turned, so they aren't compared."}, {"member": "1 × (HF taken up) on each face", "note": "A film that we count as having left this phase is 0.22 J/m² lower in r²SCAN+rVV10. Any faces with which it leaves its phase are passed over, so its faces needn't be those that it has at other thicknesses. The bare film that its change counts from is only metastable, 0.29 J/m² over one that has left the phase, in r²SCAN+rVV10.", "r²SCAN+rVV10": 8.0, "one-shot HSE06": 8.75}, {"member": "2 × (O replaced by 2 F) on each face", "note": "The bare film that its change counts from is only metastable, 0.29 J/m² over one that has left the phase, in r²SCAN+rVV10.", "r²SCAN+rVV10": 9.12, "one-shot HSE06": 9.88}, {"member": "2 × (O replaced by NH) on each face", "note": "A film that we count as having left this phase is 0.37 J/m² lower in r²SCAN+rVV10. Any faces with which it leaves its phase are passed over, so its faces needn't be those that it has at other thicknesses. The bare film that its change counts from is only metastable, 0.29 J/m² over one that has left the phase, in r²SCAN+rVV10.", "r²SCAN+rVV10": 6.83, "one-shot HSE06": 7.58}], "agreement": {"margin": 0.05, "one-shot HSE06 against r²SCAN+rVV10": {"on_each_member's_sign": {"agree": 5, "disagree": 0}, "on_each_pair's_order": {"agree": 9, "disagree": 0, "too_close_to_tell": 1}, "mean_difference": 0.754, "mean_absolute_difference_as_percent_of_the_mean_size": 9.6, "mean_absolute_difference_in_changes_between_members_as_percent_of_their_mean_size": 0.6}}}, {"quantity": "the mean surface stress, in N/m", "methods_and_checks": [{"for": ["bare"], "about": "Single points, in VASP unless another code is named, on r²SCAN+rVV10 structures that the learned potential PET-MAD searched, at 0 K with static nuclei. One-shot HSE06 is HSE06's energy and levels on r²SCAN+rVV10's orbitals, without self-consistency. It hasn't been checked against measurements. A search with twice the effort, from another seed, found a lower form, by over 0.02 J/m², in 0 of 40 bare films that keep their phase. The largest gain was 0.00 J/m², or 0% of their mean surface energy. The records give the forms so found, but a film with no such start may have missed as much."}, {"for": ["2 × (H2O taken up) on each face", "4 × (H2O taken up) on each face", "1 × (HF taken up) on each face", "2 × (O replaced by 2 F) on each face", "2 × (O replaced by NH) on each face"], "about": "Single points, in VASP unless another code is named, on r²SCAN+rVV10 structures that the learned potential PET-MAD searched, at 0 K with static nuclei. One-shot HSE06 is HSE06's energy and levels on r²SCAN+rVV10's orbitals, without self-consistency. It hasn't been checked against measurements. A search with twice the effort, from another seed, found a lower form, by over 0.02 J/m², in 3 of 34 films with an ending or moved ions that keep their phase. The largest gain was 0.09 J/m², or 8% of their mean surface energy. The records give the forms so found, but a film with no such start may have missed as much."}], "members": [{"member": "bare", "note": "A film that we count as having left this phase is 0.29 J/m² lower in r²SCAN+rVV10. Any faces with which it leaves its phase are passed over, so its faces needn't be those that it has at other thicknesses.", "r²SCAN+rVV10": 1.72}, {"member": "2 × (H2O taken up) on each face", "note": "A film that we count as having left this phase is 0.22 J/m² lower in r²SCAN+rVV10. Any faces with which it leaves its phase are passed over, so its faces needn't be those that it has at other thicknesses. The bare film that its change counts from is only metastable, 0.29 J/m² over one that has left the phase, in r²SCAN+rVV10.", "r²SCAN+rVV10": 1.02}, {"member": "4 × (H2O taken up) on each face", "note": "A film that we count as having left this phase is 0.14 J/m² lower in r²SCAN+rVV10. Any faces with which it leaves its phase are passed over, so its faces needn't be those that it has at other thicknesses. The bare film that its change counts from is only metastable, 0.29 J/m² over one that has left the phase, in r²SCAN+rVV10. Some of its molecules are on no cation, and its levels depend on how those are turned, so they aren't compared.", "r²SCAN+rVV10": 0.25}, {"member": "1 × (HF taken up) on each face", "note": "A film that we count as having left this phase is 0.22 J/m² lower in r²SCAN+rVV10. Any faces with which it leaves its phase are passed over, so its faces needn't be those that it has at other thicknesses. The bare film that its change counts from is only metastable, 0.29 J/m² over one that has left the phase, in r²SCAN+rVV10.", "r²SCAN+rVV10": 1.42}, {"member": "2 × (O replaced by 2 F) on each face", "note": "The bare film that its change counts from is only metastable, 0.29 J/m² over one that has left the phase, in r²SCAN+rVV10.", "r²SCAN+rVV10": 0.75}, {"member": "2 × (O replaced by NH) on each face", "note": "A film that we count as having left this phase is 0.37 J/m² lower in r²SCAN+rVV10. Any faces with which it leaves its phase are passed over, so its faces needn't be those that it has at other thicknesses. The bare film that its change counts from is only metastable, 0.29 J/m² over one that has left the phase, in r²SCAN+rVV10.", "r²SCAN+rVV10": 2.95}]}, {"quantity": "the mean surface energy of its two faces, against free H2O at 0 K, in J/m²", "methods_and_checks": ["Single points, in VASP unless another code is named, on r²SCAN+rVV10 structures that the learned potential PET-MAD searched, at 0 K with static nuclei. One-shot HSE06 is HSE06's energy and levels on r²SCAN+rVV10's orbitals, without self-consistency. r²SCAN+rVV10's adsorption energies of water, with no vibrations, against 10 heats measured on oxides' powders: 39% off on average (our mark is 25%), and 10 are too large in size; the changes between them are 59% off (mark 50%), and 26 of 33 go the right way. This missed our marks. r²SCAN+rVV10's adsorption energies of water and ammonia, with no vibrations, against 6 from thermal desorption off single faces of TiO2 and MgO: 24% off on average (our mark is 25%), and 5 are too large in size; the changes between them are 40% off (mark 50%), and 6 of 6 go the right way. This met our marks. r²SCAN+rVV10's surface energies with water, against 7 measured on powders: 62% off on average (our mark is 25%), and 0 are too large in size; the changes between them are 92% off (mark 50%), and 13 of 17 go the right way. This missed our marks. A search with twice the effort, from another seed, found a lower form, by over 0.02 J/m², in 3 of 34 films with an ending or moved ions that keep their phase. The largest gain was 0.09 J/m², or 8% of their mean surface energy. The records give the forms so found, but a film with no such start may have missed as much."], "members": [{"member": "2 × (H2O taken up) on each face", "note": "A film that we count as having left this phase is 0.22 J/m² lower in r²SCAN+rVV10. Any faces with which it leaves its phase are passed over, so its faces needn't be those that it has at other thicknesses. The bare film that its change counts from is only metastable, 0.29 J/m² over one that has left the phase, in r²SCAN+rVV10.", "r²SCAN+rVV10": 0.352, "r²SCAN": 0.236, "PBEsol": 0.152, "LDA": 0.083, "one-shot HSE06": 0.238}, {"member": "4 × (H2O taken up) on each face", "note": "A film that we count as having left this phase is 0.14 J/m² lower in r²SCAN+rVV10. Any faces with which it leaves its phase are passed over, so its faces needn't be those that it has at other thicknesses. The bare film that its change counts from is only metastable, 0.29 J/m² over one that has left the phase, in r²SCAN+rVV10. Some of its molecules are on no cation, and its levels depend on how those are turned, so they aren't compared.", "r²SCAN+rVV10": -0.3, "r²SCAN": -0.33, "PBEsol": -0.404, "LDA": -0.691, "one-shot HSE06": -0.233}], "agreement": {"margin": 0.02, "all methods": {"on_each_member's_sign": {"agree": 2, "disagree": 0}, "on_each_pair's_order": {"agree": 1, "disagree": 0}}, "r²SCAN against r²SCAN+rVV10": {"on_each_member's_sign": {"agree": 2, "disagree": 0}, "on_each_pair's_order": {"agree": 1, "disagree": 0}, "mean_difference": -0.073, "mean_absolute_difference_as_percent_of_the_mean_size": 22.4, "mean_absolute_difference_in_changes_between_members_as_percent_of_their_mean_size": 13.2}, "PBEsol against r²SCAN+rVV10": {"on_each_member's_sign": {"agree": 2, "disagree": 0}, "on_each_pair's_order": {"agree": 1, "disagree": 0}, "mean_difference": -0.152, "mean_absolute_difference_as_percent_of_the_mean_size": 46.6, "mean_absolute_difference_in_changes_between_members_as_percent_of_their_mean_size": 14.7}, "LDA against r²SCAN+rVV10": {"on_each_member's_sign": {"agree": 2, "disagree": 0}, "on_each_pair's_order": {"agree": 1, "disagree": 0}, "mean_difference": -0.33, "mean_absolute_difference_as_percent_of_the_mean_size": 101.2, "mean_absolute_difference_in_changes_between_members_as_percent_of_their_mean_size": 18.7}, "one-shot HSE06 against r²SCAN+rVV10": {"on_each_member's_sign": {"agree": 2, "disagree": 0}, "on_each_pair's_order": {"agree": 1, "disagree": 0}, "mean_difference": -0.0235, "mean_absolute_difference_as_percent_of_the_mean_size": 27.8, "mean_absolute_difference_in_changes_between_members_as_percent_of_their_mean_size": 27.8}}}, {"quantity": "the film's energy over the compound's usual crystal, against free H2O at 0 K, in meV per cation", "methods_and_checks": ["Single points, in VASP unless another code is named, on r²SCAN+rVV10 structures that the learned potential PET-MAD searched, at 0 K with static nuclei. One-shot HSE06 is HSE06's energy and levels on r²SCAN+rVV10's orbitals, without self-consistency. r²SCAN+rVV10's adsorption energies of water, with no vibrations, against 10 heats measured on oxides' powders: 39% off on average (our mark is 25%), and 10 are too large in size; the changes between them are 59% off (mark 50%), and 26 of 33 go the right way. This missed our marks. r²SCAN+rVV10's adsorption energies of water and ammonia, with no vibrations, against 6 from thermal desorption off single faces of TiO2 and MgO: 24% off on average (our mark is 25%), and 5 are too large in size; the changes between them are 40% off (mark 50%), and 6 of 6 go the right way. This met our marks. r²SCAN+rVV10's surface energies with water, against 7 measured on powders: 62% off on average (our mark is 25%), and 0 are too large in size; the changes between them are 92% off (mark 50%), and 13 of 17 go the right way. This missed our marks. A search with twice the effort, from another seed, found a lower form, by over 0.02 J/m², in 3 of 34 films with an ending or moved ions that keep their phase. The largest gain was 0.09 J/m², or 8% of their mean surface energy. The records give the forms so found, but a film with no such start may have missed as much."], "members": [{"member": "2 × (H2O taken up) on each face", "note": "A film that we count as having left this phase is 0.22 J/m² lower in r²SCAN+rVV10. Any faces with which it leaves its phase are passed over, so its faces needn't be those that it has at other thicknesses. The bare film that its change counts from is only metastable, 0.29 J/m² over one that has left the phase, in r²SCAN+rVV10.", "r²SCAN+rVV10": 238.3, "r²SCAN": 178.7, "PBEsol": 192.0, "LDA": 219.5, "one-shot HSE06": 154.1}, {"member": "4 × (H2O taken up) on each face", "note": "A film that we count as having left this phase is 0.14 J/m² lower in r²SCAN+rVV10. Any faces with which it leaves its phase are passed over, so its faces needn't be those that it has at other thicknesses. The bare film that its change counts from is only metastable, 0.29 J/m² over one that has left the phase, in r²SCAN+rVV10. Some of its molecules are on no cation, and its levels depend on how those are turned, so they aren't compared.", "r²SCAN+rVV10": 41.4, "r²SCAN": 7.7, "PBEsol": 24.4, "LDA": -14.2, "one-shot HSE06": 11.8}], "agreement": {"margin": 3.0, "all methods": {"on_each_member's_sign": {"agree": 1, "disagree": 1}, "on_each_pair's_order": {"agree": 1, "disagree": 0}}, "r²SCAN against r²SCAN+rVV10": {"on_each_member's_sign": {"agree": 2, "disagree": 0}, "on_each_pair's_order": {"agree": 1, "disagree": 0}, "mean_difference": -46.7, "mean_absolute_difference_as_percent_of_the_mean_size": 33.4, "mean_absolute_difference_in_changes_between_members_as_percent_of_their_mean_size": 13.2}, "PBEsol against r²SCAN+rVV10": {"on_each_member's_sign": {"agree": 2, "disagree": 0}, "on_each_pair's_order": {"agree": 1, "disagree": 0}, "mean_difference": -31.7, "mean_absolute_difference_as_percent_of_the_mean_size": 22.6, "mean_absolute_difference_in_changes_between_members_as_percent_of_their_mean_size": 14.9}, "LDA against r²SCAN+rVV10": {"on_each_member's_sign": {"agree": 1, "disagree": 1}, "on_each_pair's_order": {"agree": 1, "disagree": 0}, "mean_difference": -37.2, "mean_absolute_difference_as_percent_of_the_mean_size": 26.6, "mean_absolute_difference_in_changes_between_members_as_percent_of_their_mean_size": 18.7}, "one-shot HSE06 against r²SCAN+rVV10": {"on_each_member's_sign": {"agree": 2, "disagree": 0}, "on_each_pair's_order": {"agree": 1, "disagree": 0}, "mean_difference": -56.9, "mean_absolute_difference_as_percent_of_the_mean_size": 40.7, "mean_absolute_difference_in_changes_between_members_as_percent_of_their_mean_size": 27.7}}}, {"quantity": "the energy of the change from the bare film, against free H2O at 0 K, in eV for each (H2O taken up)", "methods_and_checks": ["Single points, in VASP unless another code is named, on r²SCAN+rVV10 structures that the learned potential PET-MAD searched, at 0 K with static nuclei. One-shot HSE06 is HSE06's energy and levels on r²SCAN+rVV10's orbitals, without self-consistency. r²SCAN+rVV10's adsorption energies of water, with no vibrations, against 10 heats measured on oxides' powders: 39% off on average (our mark is 25%), and 10 are too large in size; the changes between them are 59% off (mark 50%), and 26 of 33 go the right way. This missed our marks. r²SCAN+rVV10's adsorption energies of water and ammonia, with no vibrations, against 6 from thermal desorption off single faces of TiO2 and MgO: 24% off on average (our mark is 25%), and 5 are too large in size; the changes between them are 40% off (mark 50%), and 6 of 6 go the right way. This met our marks. r²SCAN+rVV10's surface energies with water, against 7 measured on powders: 62% off on average (our mark is 25%), and 0 are too large in size; the changes between them are 92% off (mark 50%), and 13 of 17 go the right way. This missed our marks. A search with twice the effort, from another seed, found a lower form, by over 0.02 J/m², in 3 of 34 films with an ending or moved ions that keep their phase. The largest gain was 0.09 J/m², or 8% of their mean surface energy. The records give the forms so found, but a film with no such start may have missed as much."], "members": [{"member": "2 × (H2O taken up) on each face", "note": "A film that we count as having left this phase is 0.22 J/m² lower in r²SCAN+rVV10. Any faces with which it leaves its phase are passed over, so its faces needn't be those that it has at other thicknesses. The bare film that its change counts from is only metastable, 0.29 J/m² over one that has left the phase, in r²SCAN+rVV10.", "r²SCAN+rVV10": -1.903, "r²SCAN": -1.759, "PBEsol": -1.734, "LDA": -2.143, "one-shot HSE06": -1.585}, {"member": "4 × (H2O taken up) on each face", "note": "A film that we count as having left this phase is 0.14 J/m² lower in r²SCAN+rVV10. Any faces with which it leaves its phase are passed over, so its faces needn't be those that it has at other thicknesses. The bare film that its change counts from is only metastable, 0.29 J/m² over one that has left the phase, in r²SCAN+rVV10. Some of its molecules are on no cation, and its levels depend on how those are turned, so they aren't compared.", "r²SCAN+rVV10": -1.444, "r²SCAN": -1.307, "PBEsol": -1.286, "LDA": -1.656, "one-shot HSE06": -1.148}], "agreement": {"margin": 0.03, "all methods": {"on_each_member's_sign": {"agree": 2, "disagree": 0}, "on_each_pair's_order": {"agree": 1, "disagree": 0}}, "r²SCAN against r²SCAN+rVV10": {"on_each_member's_sign": {"agree": 2, "disagree": 0}, "on_each_pair's_order": {"agree": 1, "disagree": 0}, "mean_difference": 0.141, "mean_absolute_difference_as_percent_of_the_mean_size": 8.4, "mean_absolute_difference_in_changes_between_members_as_percent_of_their_mean_size": 1.5}, "PBEsol against r²SCAN+rVV10": {"on_each_member's_sign": {"agree": 2, "disagree": 0}, "on_each_pair's_order": {"agree": 1, "disagree": 0}, "mean_difference": 0.163, "mean_absolute_difference_as_percent_of_the_mean_size": 9.8, "mean_absolute_difference_in_changes_between_members_as_percent_of_their_mean_size": 2.4}, "LDA against r²SCAN+rVV10": {"on_each_member's_sign": {"agree": 2, "disagree": 0}, "on_each_pair's_order": {"agree": 1, "disagree": 0}, "mean_difference": -0.226, "mean_absolute_difference_as_percent_of_the_mean_size": 13.5, "mean_absolute_difference_in_changes_between_members_as_percent_of_their_mean_size": 6.1}, "one-shot HSE06 against r²SCAN+rVV10": {"on_each_member's_sign": {"agree": 2, "disagree": 0}, "on_each_pair's_order": {"agree": 1, "disagree": 0}, "mean_difference": 0.307, "mean_absolute_difference_as_percent_of_the_mean_size": 18.3, "mean_absolute_difference_in_changes_between_members_as_percent_of_their_mean_size": 4.8}}}]}